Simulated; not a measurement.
{"material": "amorphous SiO₂/largely crystalline HfO₂ with an oxide layer of 50% V and 50% Zr", "family": "dipole layers between amorphous silica and largely crystalline hafnia", "design": {"dopant": "V", "codopant": "Zr", "share": 50}, "added_cations_1e14_per_cm2": {"V": 3.63, "Zr": 3.63}, "method": "Learned potentials made this structure. NEP89 quenched the two films, and PET-MAD relaxed them, and then, with every mass set to 25 u, melted the middle of the stack at 5000 K, held it at 3200 K for 4.5 ps, cooled it to 1400 K in 9 ps and then to 100 K, and relaxed it. r²SCAN at 500 eV (PAW, Γ point, dipole correction) then relaxed it for up to 12 steps, towards 0.12 eV/Å. Atoms tagged 0 stayed where the potentials put them, and those tagged 2 moved as one body. The undoped stacks' and crystalline oxides' values were calculated beforehand in the DFT code, with the same PAW files. A threshold shift is the vacuum step of a blank, which is the same stack with a layer of HfO₂, less this stack's.", "check_against_measurements": "This method missed its check: for six elements, differences between mean shifts were 0.32 V off, where 0.25 was allowed and predicting no change gives 0.44. That supports a large change's direction, and not its size. The other quantities are unchecked. No measured shift was compared for V. No measured shift was compared for Zr.", "limits": "There is no silicon channel, gate metal or fixed charge, and the layer was put at the interface by hand. The potentials have no explicit long-range electrostatics. PET-MAD's energies favour large dipoles more than r²SCAN's do, so it probably exaggerates differences between layers. The slab's free faces can set its gap. The melt's height is fixed by an assumed volume for each oxide, which the added thickness mostly repeats.", "note": "This is one small glass. Its step scatters from glass to glass by 0.6 to 1.2 V, depending on the layer, so only the mean of many is a prediction. A state's shares are as the DFT code divides it among the atoms, and another division would give other shares.", "zero_of_the_shifts": "The blank only adds HfO₂ to HfO₂, which should shift nothing, yet its vacuum step lies 0.26 ± 0.05 V from that of the stack with no layer, for an unknown cause. So the zero of these shifts is unsure by about that much, and those from the blank were mostly more negative than the measured ones. This layer's mean shift is negative from the blank and positive from the stack with no layer, so the calculation doesn't show which way it moves a threshold.", "threshold_shift_of_all_cells_V": {"mean": -0.211, "standard_error": 0.069, "cells": 127, "mean_from_the_stack_with_no_layer": 0.052}, "r2SCAN": {"vacuum_step_hafnia_less_silica_eV": -0.774, "slab_gap_eV": 1.807, "highest_filled_state_shares": {"O": 0.95, "Si": 0.0, "Hf": 0.05, "Zr": 0.0, "V": 0.0}, "lowest_empty_state_shares": {"O": 0.25, "Si": 0.0, "Hf": 0.02, "Zr": 0.01, "V": 0.73}, "threshold_shift_V": -1.016, "largest_force_left_eV_per_angstrom": 0.105, "dopants": {"V": {"effective_coordination_number": 3.81, "oxygen_bond_angstrom": 1.713, "share_of_its_oxygens_on_Si": 0.13, "share_of_its_oxygens_on_Hf": 0.4}, "Zr": {"effective_coordination_number": 5.14, "oxygen_bond_angstrom": 2.056, "share_of_its_oxygens_on_Si": 0.42, "share_of_its_oxygens_on_Hf": 0.26}}, "Si_O_Si_bridges": 43, "oxygens_on_one_Si": 9, "O_O_bonds": 0}, "structure_from_the_learned_potentials": {"cell_angstrom": [10.5, 10.5, 30.0], "elements": "O O Si O Si O Si O O O O Si O Si O O Si O O O O O O Si O O O O Si O O O Si Si Si O O Si O O Si O Si O O Si Si O O Si O Si Si O Si Si O O O O O O O O O O O Si O O Si Si Hf O O Hf O Hf Hf O O O O O O Hf O Hf O O O O O Hf Hf O Hf Hf O O Hf Hf O O Hf Hf Hf O O Hf O Hf O O O O O O Hf Hf O O O Hf O Hf O O O O O O O O O O O O Hf O O O Hf Hf O O Zr O O O Zr O O Zr V O O O O O V O O O V O Zr O O V", "tags": "11100011000100101010111111001111011110100100110001010000101110011011010122222211221222221121222212211121121121211122221212121121112111112112112111111111111111111111111111", "positions_angstrom": [[7.988, 3.276, 10.487], [3.517, 5.283, 10.204], [0.41, 6.305, 11.168], [10.055, 2.446, 9.224], [4.059, 4.326, 6.274], [10.076, 6.903, 8.066], [3.245, 6.14, 11.528], [8.017, 1.2, 13.148], [9.13, 8.247, 6.188], [6.52, 6.773, 8.029], [8.006, 0.011, 6.12], [3.75, 9.232, 11.556], [5.602, 4.932, 6.209], [1.937, 6.441, 5.967], [1.086, 7.244, 10.007], [5.473, 0.71, 6.857], [7.114, 8.056, 11.464], [7.048, 4.171, 8.261], [6.588, 7.139, 12.629], [9.766, 10.467, 7.973], [8.734, 0.525, 10.469], [5.899, 8.493, 10.411], [3.837, 10.48, 10.434], [2.879, 1.17, 9.759], [5.23, 3.288, 9.625], [10.007, 7.339, 12.024], [3.003, 5.303, 5.428], [2.064, 6.485, 7.592], [9.073, 1.028, 11.967], [8.228, 7.367, 16.132], [2.842, 2.793, 10.006], [4.074, 5.546, 12.833], [3.913, 1.186, 6.701], [9.554, 8.662, 12.834], [6.677, 4.01, 9.853], [5.925, 8.942, 15.218], [1.715, 5.92, 12.048], [9.46, 9.825, 6.483], [6.425, 5.161, 10.948], [7.665, 1.368, 8.314], [1.809, 9.397, 6.224], [8.007, 7.565, 10.12], [6.841, 5.403, 7.206], [6.835, 9.361, 8.233], [8.087, 9.086, 12.292], [9.612, 3.367, 10.536], [6.793, 7.977, 9.088], [0.389, 10.054, 5.699], [3.007, 0.001, 5.991], [4.968, 9.885, 14.322], [3.948, 2.685, 5.982], [3.773, 3.959, 9.326], [1.074, 7.456, 8.427], [0.328, 6.162, 5.662], [9.141, 1.09, 8.989], [9.542, 6.713, 6.54], [2.225, 9.406, 12.188], [3.537, 4.511, 7.755], [4.82, 9.422, 12.746], [5.615, 0.866, 14.226], [10.192, 4.895, 10.678], [3.166, 1.264, 8.146], [1.465, 8.93, 7.787], [9.95, 2.404, 11.834], [3.643, 7.654, 11.169], [2.218, 7.992, 5.462], [10.23, 10.247, 12.321], [6.792, 1.928, 13.997], [8.254, 5.712, 6.426], [1.458, 0.773, 10.525], [6.946, 0.243, 7.363], [1.355, 0.249, 12.063], [9.889, 8.794, 24.134], [2.885, 2.297, 22.565], [8.134, 4.701, 24.561], [8.138, 0.886, 23.046], [9.884, 2.299, 22.562], [4.636, 0.886, 23.049], [2.987, 2.66, 20.447], [8.242, 1.169, 20.931], [2.886, 7.544, 22.549], [1.137, 9.938, 24.566], [8.134, 8.887, 20.442], [8.14, 9.943, 24.567], [9.888, 5.017, 22.746], [6.388, 8.795, 24.138], [6.386, 10.271, 22.757], [1.139, 6.132, 23.029], [6.259, 3.202, 13.197], [1.193, 3.697, 20.732], [4.634, 9.942, 24.572], [1.108, 8.921, 20.707], [9.892, 7.545, 22.546], [2.888, 3.55, 24.147], [6.387, 3.553, 24.142], [8.135, 2.257, 24.518], [4.604, 10.396, 19.381], [9.886, 3.551, 24.144], [9.889, 10.271, 22.75], [7.106, 3.211, 18.52], [3.453, 2.902, 17.115], [8.205, 5.077, 19.047], [4.638, 2.255, 24.522], [8.113, 3.734, 20.666], [6.304, 7.594, 20.353], [1.137, 0.886, 23.044], [9.873, 2.534, 20.456], [1.202, 6.38, 20.852], [1.137, 7.496, 24.505], [9.869, 7.758, 20.389], [1.138, 4.695, 24.562], [1.036, 5.078, 19.247], [1.529, 8.867, 16.567], [4.601, 8.972, 20.788], [6.387, 5.018, 22.741], [8.14, 7.502, 24.5], [6.382, 2.297, 22.562], [2.889, 5.015, 22.748], [2.939, 7.747, 20.444], [8.138, 6.135, 23.027], [2.307, 6.726, 18.484], [4.639, 4.699, 24.563], [6.791, 6.578, 18.592], [2.887, 8.793, 24.137], [1.174, 1.145, 20.895], [8.212, 10.394, 19.154], [1.133, 2.252, 24.519], [4.583, 6.482, 20.806], [4.328, 7.943, 17.096], [5.121, 1.679, 17.184], [6.389, 7.548, 22.548], [2.957, 1.299, 18.886], [9.959, 3.878, 18.889], [2.574, 3.922, 18.553], [6.424, 0.877, 19.248], [9.87, 6.368, 18.93], [4.641, 7.501, 24.5], [6.034, 8.991, 18.764], [6.433, 2.52, 20.466], [2.887, 10.269, 22.753], [8.094, 6.389, 20.856], [4.543, 1.144, 20.969], [4.638, 6.134, 23.027], [1.165, 10.382, 19.32], [2.888, 9.234, 18.909], [1.605, 1.149, 13.347], [6.393, 5.21, 13.009], [9.909, 8.561, 14.356], [3.279, 4.06, 15.309], [3.499, 9.963, 14.969], [6.515, 8.147, 16.958], [10.113, 9.078, 18.654], [10.307, 0.169, 15.903], [9.778, 8.907, 16.426], [6.357, 2.89, 16.978], [8.157, 4.794, 16.923], [5.315, 5.816, 14.997], [5.27, 4.109, 16.863], [2.106, 1.817, 16.282], [9.918, 1.07, 19.003], [3.729, 5.534, 14.671], [7.255, 2.393, 15.516], [10.389, 5.827, 15.776], [8.12, 5.238, 14.086], [2.716, 7.659, 17.041], [4.744, 3.546, 20.251], [1.696, 0.312, 15.2], [7.979, 9.649, 17.22], [2.718, 6.666, 15.541], [8.78, 5.721, 15.644]]}, "structure_after_r2SCAN": {"cell_angstrom": [10.5, 10.5, 30.0], "elements": "O O Si O Si O Si O O O O Si O Si O O Si O O O O O O Si O O O O Si O O O Si Si Si O O Si O O Si O Si O O Si Si O O Si O Si Si O Si Si O O O O O O O O O O O Si O O Si Si Hf O O Hf O Hf Hf O O O O O O Hf O Hf O O O O O Hf Hf O Hf Hf O O Hf Hf O O Hf Hf Hf O O Hf O Hf O O O O O O Hf Hf O O O Hf O Hf O O O O O O O O O O O O Hf O O O Hf Hf O O Zr O O O Zr O O Zr V O O O O O V O O O V O Zr O O V", "tags": "11100011000100101010111111001111011110100100110001010000101110011011010122222211221222221121222212211121121121211122221212121121112111112112112111111111111111111111111111", "positions_angstrom": [[8.009, 3.304, 10.491], [3.546, 5.303, 10.163], [0.467, 6.281, 11.146], [10.055, 2.446, 9.224], [4.059, 4.326, 6.274], [10.076, 6.903, 8.066], [3.296, 6.15, 11.493], [8.071, 1.164, 13.102], [9.13, 8.247, 6.188], [6.52, 6.773, 8.029], [8.006, 0.011, 6.12], [3.815, 9.24, 11.51], [5.602, 4.932, 6.209], [1.937, 6.441, 5.967], [1.134, 7.236, 9.996], [5.473, 0.71, 6.857], [7.165, 8.082, 11.451], [7.048, 4.171, 8.261], [6.637, 7.176, 12.621], [9.766, 10.467, 7.973], [8.747, 0.513, 10.456], [5.926, 8.515, 10.416], [3.883, 10.507, 10.409], [2.91, 1.182, 9.746], [5.248, 3.288, 9.641], [10.026, 7.313, 11.949], [3.003, 5.303, 5.428], [2.064, 6.485, 7.592], [9.134, 1.013, 11.937], [8.456, 7.375, 15.907], [2.865, 2.799, 10.008], [4.159, 5.552, 12.761], [3.913, 1.186, 6.701], [9.656, 8.661, 12.75], [6.694, 4.02, 9.846], [6.148, 9.039, 15.058], [1.773, 5.914, 12.026], [9.46, 9.825, 6.483], [6.46, 5.236, 10.859], [7.665, 1.368, 8.314], [1.809, 9.397, 6.224], [8.03, 7.586, 10.095], [6.841, 5.403, 7.206], [6.835, 9.361, 8.233], [8.171, 9.09, 12.268], [9.632, 3.369, 10.53], [6.793, 7.977, 9.088], [0.389, 10.054, 5.699], [3.007, 0.001, 5.991], [5.093, 9.935, 14.24], [3.948, 2.685, 5.982], [3.796, 3.961, 9.323], [1.074, 7.456, 8.427], [0.328, 6.162, 5.662], [9.141, 1.09, 8.989], [9.542, 6.713, 6.54], [2.285, 9.404, 12.143], [3.537, 4.511, 7.755], [4.897, 9.452, 12.681], [5.638, 0.957, 14.118], [10.246, 4.879, 10.656], [3.166, 1.264, 8.146], [1.465, 8.93, 7.787], [9.986, 2.401, 11.813], [3.686, 7.663, 11.135], [2.218, 7.992, 5.462], [10.307, 10.257, 12.253], [6.851, 1.968, 13.862], [8.254, 5.712, 6.426], [1.48, 0.749, 10.45], [6.946, 0.243, 7.363], [1.428, 0.251, 11.994], [10.169, 8.888, 23.903], [3.165, 2.39, 22.334], [8.414, 4.794, 24.33], [8.418, 0.98, 22.814], [10.164, 2.393, 22.331], [4.916, 0.98, 22.818], [3.258, 2.758, 20.249], [8.524, 1.251, 20.698], [3.166, 7.638, 22.318], [1.417, 10.032, 24.335], [8.398, 8.964, 20.217], [8.42, 10.037, 24.335], [10.168, 5.111, 22.515], [6.668, 8.889, 23.907], [6.666, 10.365, 22.525], [1.419, 6.226, 22.798], [6.346, 3.217, 13.009], [1.45, 3.791, 20.531], [4.914, 10.036, 24.34], [1.412, 9.018, 20.466], [10.172, 7.639, 22.315], [3.168, 3.644, 23.916], [6.667, 3.647, 23.911], [8.415, 2.351, 24.287], [4.881, 10.483, 19.132], [10.166, 3.645, 23.913], [10.169, 10.365, 22.519], [7.335, 3.29, 18.32], [3.62, 2.873, 16.956], [8.476, 5.154, 18.834], [4.918, 2.349, 24.291], [8.377, 3.811, 20.443], [6.572, 7.673, 20.125], [1.417, 0.979, 22.813], [10.144, 2.616, 20.232], [1.462, 6.475, 20.624], [1.417, 7.59, 24.273], [10.147, 7.836, 20.164], [1.418, 4.788, 24.331], [1.291, 5.149, 19.041], [1.696, 8.884, 16.386], [4.837, 9.081, 20.555], [6.667, 5.112, 22.51], [8.42, 7.596, 24.269], [6.662, 2.391, 22.33], [3.169, 5.109, 22.517], [3.22, 7.838, 20.222], [8.418, 6.229, 22.796], [2.565, 6.787, 18.28], [4.919, 4.793, 24.331], [7.058, 6.643, 18.381], [3.167, 8.887, 23.905], [1.459, 1.234, 20.655], [8.506, 10.472, 18.944], [1.413, 2.346, 24.288], [4.854, 6.578, 20.574], [4.616, 7.91, 16.917], [5.327, 1.688, 17.027], [6.669, 7.642, 22.317], [3.229, 1.383, 18.674], [10.22, 3.957, 18.667], [2.817, 3.985, 18.36], [6.712, 0.934, 19.026], [10.136, 6.459, 18.683], [4.921, 7.595, 24.269], [6.258, 9.039, 18.546], [6.692, 2.589, 20.251], [3.167, 10.363, 22.522], [8.378, 6.472, 20.619], [4.826, 1.236, 20.728], [4.918, 6.228, 22.796], [1.441, 10.473, 19.084], [3.164, 9.288, 18.59], [1.731, 1.184, 13.234], [6.52, 5.231, 12.922], [10.157, 8.552, 14.222], [3.413, 4.034, 15.162], [3.656, 9.946, 14.951], [6.75, 8.18, 16.764], [10.371, 9.164, 18.474], [10.448, 0.173, 15.739], [9.995, 8.894, 16.283], [6.524, 2.938, 16.829], [8.362, 4.837, 16.715], [5.493, 5.77, 14.872], [5.4, 4.129, 16.741], [2.211, 1.805, 16.189], [10.202, 1.156, 18.774], [3.883, 5.526, 14.585], [7.372, 2.49, 15.334], [10.6, 5.78, 15.531], [8.31, 5.23, 13.864], [2.979, 7.772, 16.907], [5.015, 3.642, 20.048], [1.831, 0.316, 15.079], [8.221, 9.646, 17.052], [2.924, 6.699, 15.436], [8.991, 5.724, 15.418]]}, "run_times": ["melt and quench of 2 cells with the learned potential PET-MAD, 64 runs (170 atoms): 2,926 to 6,431 s each on 4 vCPUs (AMD EPYC, Intel Xeon).", "r²SCAN relaxation, 128 runs (170 atoms): 110 to 1,240 s each on 16 vCPUs (AMD EPYC, Intel Xeon).", "HSE06 single point, 3 runs (170 atoms): 637 to 2,384 s each on 16 vCPUs (AMD EPYC, Intel Xeon)."]}